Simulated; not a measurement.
{"material": "amorphous SiO₂/largely crystalline HfO₂ with an oxide layer of 75% Zr and 25% Nb", "family": "dipole layers between amorphous silica and largely crystalline hafnia", "design": {"dopant": "Nb", "codopant": "Zr", "share": 75}, "added_cations_1e14_per_cm2": {"Nb": 1.81, "Zr": 5.44}, "method": "Learned potentials made this structure. NEP89 quenched the two films, and PET-MAD relaxed them, and then, with every mass set to 25 u, melted the middle of the stack at 5000 K, held it at 3200 K for 4.5 ps, cooled it to 1400 K in 9 ps and then to 100 K, and relaxed it. r²SCAN at 500 eV (PAW, Γ point, dipole correction) then relaxed it for up to 12 steps, towards 0.12 eV/Å. Atoms tagged 0 stayed where the potentials put them, and those tagged 2 moved as one body. The undoped stacks' and crystalline oxides' values were calculated beforehand in the DFT code, with the same PAW files. A threshold shift is the vacuum step of a blank, which is the same stack with a layer of HfO₂, less this stack's.", "check_against_measurements": "This method missed its check: for six elements, differences between mean shifts were 0.32 V off, where 0.25 was allowed and predicting no change gives 0.44. That supports a large change's direction, and not its size. The other quantities are unchecked. No measured shift was compared for Nb. No measured shift was compared for Zr.", "limits": "There is no silicon channel, gate metal or fixed charge, and the layer was put at the interface by hand. The potentials have no explicit long-range electrostatics. PET-MAD's energies favour large dipoles more than r²SCAN's do, so it probably exaggerates differences between layers. The slab's free faces can set its gap. The melt's height is fixed by an assumed volume for each oxide, which the added thickness mostly repeats.", "note": "This is one small glass. Its step scatters from glass to glass by 0.6 to 1.2 V, depending on the layer, so only the mean of many is a prediction. A state's shares are as the DFT code divides it among the atoms, and another division would give other shares.", "zero_of_the_shifts": "The blank only adds HfO₂ to HfO₂, which should shift nothing, yet its vacuum step lies 0.26 ± 0.05 V from that of the stack with no layer, for an unknown cause. So the zero of these shifts is unsure by about that much, and those from the blank were mostly more negative than the measured ones. This layer's mean shift is negative from the blank and positive from the stack with no layer, so the calculation doesn't show which way it moves a threshold.", "threshold_shift_of_all_cells_V": {"mean": -0.087, "standard_error": 0.065, "cells": 128, "mean_from_the_stack_with_no_layer": 0.178}, "r2SCAN": {"vacuum_step_hafnia_less_silica_eV": -0.764, "slab_gap_eV": 3.126, "highest_filled_state_shares": {"O": 0.95, "Si": 0.0, "Hf": 0.04, "Zr": 0.0, "Nb": 0.0}, "lowest_empty_state_shares": {"O": 0.32, "Si": 0.01, "Hf": 0.04, "Zr": 0.12, "Nb": 0.52}, "threshold_shift_V": -0.466, "largest_force_left_eV_per_angstrom": 0.084, "dopants": {"Nb": {"effective_coordination_number": 4.2, "oxygen_bond_angstrom": 1.878, "share_of_its_oxygens_on_Si": 0.33, "share_of_its_oxygens_on_Hf": 0.33}, "Zr": {"effective_coordination_number": 4.78, "oxygen_bond_angstrom": 2.057, "share_of_its_oxygens_on_Si": 0.38, "share_of_its_oxygens_on_Hf": 0.33}}, "Si_O_Si_bridges": 43, "oxygens_on_one_Si": 10, "O_O_bonds": 0}, "structure_from_the_learned_potentials": {"cell_angstrom": [10.5, 10.5, 29.0], "elements": "O Si O O Si Si O O O O O Si O Si O Si O O Si O O O O Si Si O Si O Si O Si O O O Si Si O O Si O O O Si O Si O Si Si Si O O O Si Si O O O Si O O O O O O O Si O O O O O O O O O Hf Hf O O O O O O O O Hf O O O O O O O Hf O O O O O O Hf Hf O O O O Hf O Hf Hf O O O Hf Hf O O O O Hf O O O Hf O Hf O O O Hf Hf Hf O Hf O Hf O Hf Hf Hf Hf O O Hf O O O O Zr O Nb O O O O Nb O O O Zr O O Zr O Zr O Zr O Zr", "tags": "1000001100100110001011011011110010101011100100010011000011100010000010102122111222221221122212122111122111111221111212211121222222222211112211111111111111111111111111111", "positions_angstrom": [[8.354, 9.568, 9.448], [5.124, 1.172, 6.041], [5.323, 3.706, 8.379], [8.865, 1.651, 5.744], [7.66, 2.62, 6.263], [10.136, 1.412, 6.714], [7.454, 1.726, 12.386], [3.82, 0.166, 10.415], [8.237, 4.099, 6.011], [4.528, 6.225, 8.385], [0.135, 9.599, 12.047], [8.641, 9.618, 7.871], [7.549, 8.554, 5.02], [3.421, 0.426, 12.01], [2.064, 2.563, 14.186], [0.167, 6.698, 8.405], [8.772, 8.165, 7.169], [3.753, 8.69, 8.846], [2.914, 9.975, 9.227], [9.89, 0.076, 7.593], [2.062, 3.734, 12.008], [4.834, 1.277, 12.411], [0.75, 8.021, 7.609], [8.113, 7.781, 13.009], [0.816, 0.154, 11.019], [2.434, 0.303, 7.905], [7.203, 8.912, 10.363], [7.965, 8.025, 11.442], [1.93, 4.576, 10.628], [3.26, 4.338, 9.742], [5.025, 7.752, 8.43], [9.002, 6.321, 5.201], [6.116, 1.932, 10.123], [10.246, 2.674, 7.743], [8.623, 2.978, 11.945], [6.013, 2.256, 8.576], [0.067, 1.176, 10.021], [3.163, 4.462, 6.982], [10.191, 2.658, 9.44], [8.302, 6.116, 18.58], [6.443, 10.056, 11.216], [3.552, 1.296, 5.661], [1.809, 5.321, 6.68], [1.93, 1.087, 11.783], [9.44, 5.14, 6.229], [1.423, 5.681, 8.233], [2.34, 0.419, 6.295], [1.006, 3.381, 13.188], [8.935, 7.883, 5.561], [7.305, 10.165, 7.147], [1.574, 9.542, 10.051], [8.811, 2.932, 10.321], [4.047, 4.688, 8.374], [1.264, 8.144, 6.06], [5.156, 1.198, 7.679], [0.493, 4.634, 5.959], [6.189, 7.998, 9.525], [6.186, 1.114, 11.473], [7.887, 4.316, 12.427], [9.471, 5.82, 7.707], [0.996, 1.225, 5.89], [10.416, 8.448, 5.156], [8.057, 9.056, 14.021], [2.024, 6.709, 5.813], [6.22, 2.295, 5.551], [6.49, 9.203, 6.098], [7.465, 2.416, 7.867], [5.609, 8.139, 6.954], [10.204, 7.176, 9.854], [2.268, 9.375, 5.773], [0.669, 3.843, 9.892], [5.518, 10.246, 5.364], [4.476, 5.016, 23.93], [2.799, 10.405, 18.308], [6.96, 10.265, 22.163], [8.435, 3.265, 23.55], [9.705, 6.828, 19.83], [5.606, 8.555, 20.345], [5.51, 6.998, 18.285], [1.71, 3.262, 22.164], [4.478, 8.514, 23.927], [6.957, 3.266, 22.167], [9.683, 3.274, 21.962], [4.478, 1.515, 23.927], [10.4, 5.104, 16.811], [5.845, 5.016, 22.457], [4.436, 10.267, 21.97], [4.841, 7.408, 15.382], [2.356, 8.794, 16.172], [1.71, 6.762, 22.166], [2.036, 1.51, 23.977], [9.73, 1.517, 23.916], [0.272, 1.282, 20.244], [0.597, 5.012, 22.449], [3.134, 4.856, 19.615], [7.29, 8.516, 23.978], [2.035, 5.01, 23.979], [0.402, 5.177, 20.122], [3.172, 8.424, 19.749], [5.822, 1.52, 20.225], [1.587, 1.427, 18.787], [0.6, 8.511, 22.447], [4.432, 6.767, 21.972], [5.556, 5.035, 20.356], [8.359, 8.408, 19.971], [5.216, 2.882, 18.084], [6.739, 1.591, 18.238], [4.908, 4.325, 13.768], [6.817, 8.621, 18.702], [0.6, 1.511, 22.446], [7.291, 1.514, 23.977], [4.846, 2.024, 15.351], [7.601, 0.752, 16.195], [9.628, 10.102, 19.89], [4.489, 3.318, 19.855], [2.036, 8.513, 23.978], [3.163, 1.674, 20.012], [6.959, 6.765, 22.168], [1.713, 10.262, 22.161], [1.418, 5.112, 18.375], [8.52, 5.688, 15.183], [2.961, 6.598, 17.888], [9.729, 5.017, 23.923], [8.326, 4.806, 17.138], [9.73, 8.514, 23.918], [8.436, 6.763, 23.551], [4.43, 3.27, 21.972], [9.683, 6.766, 21.962], [7.288, 5.015, 23.98], [3.181, 3.261, 23.556], [8.437, 10.263, 23.548], [5.848, 1.514, 22.456], [9.686, 10.266, 21.962], [3.183, 10.261, 23.553], [0.208, 10.135, 18.028], [4.647, 6.028, 16.716], [1.532, 3.155, 17.972], [4.247, 6.642, 19.856], [3.182, 6.761, 23.556], [5.848, 8.515, 22.455], [4.234, 10.279, 19.803], [3.333, 4.559, 16.116], [0.402, 8.583, 20.322], [1.914, 8.526, 18.088], [5.599, 10.015, 14.608], [0.632, 4.712, 13.985], [1.731, 6.106, 11.102], [9.468, 6.906, 13.035], [9.379, 9.9, 16.343], [10.166, 8.171, 15.806], [6.363, 8.473, 15.058], [6.357, 5.116, 16.295], [8.058, 3.041, 17.979], [0.129, 0.167, 15.105], [6.764, 7.023, 13.587], [3.713, 3.348, 14.78], [8.102, 10.494, 18.634], [5.565, 10.198, 18.281], [0.503, 7.084, 18.317], [10.426, 6.264, 15.009], [10.082, 2.692, 12.662], [7.363, 8.53, 16.656], [1.565, 9.311, 14.488], [1.281, 7.511, 13.69], [6.64, 1.386, 14.643], [7.483, 3.122, 14.843], [6.939, 4.873, 14.128], [3.107, 9.843, 13.152], [0.462, 7.522, 11.691]]}, "structure_after_r2SCAN": {"cell_angstrom": [10.5, 10.5, 29.0], "elements": "O Si O O Si Si O O O O O Si O Si O Si O O Si O O O O Si Si O Si O Si O Si O O O Si Si O O Si O O O Si O Si O Si Si Si O O O Si Si O O O Si O O O O O O O Si O O O O O O O O O Hf Hf O O O O O O O O Hf O O O O O O O Hf O O O O O O Hf Hf O O O O Hf O Hf Hf O O O Hf Hf O O O O Hf O O O Hf O Hf O O O Hf Hf Hf O Hf O Hf O Hf Hf Hf Hf O O Hf O O O O Zr O Nb O O O O Nb O O O Zr O O Zr O Zr O Zr O Zr", "tags": "1000001100100110001011011011110010101011100100010011000011100010000010102122111222221221122212122111122111111221111212211121222222222211112211111111111111111111111111111", "positions_angstrom": [[8.351, 9.599, 9.444], [5.124, 1.172, 6.041], [5.323, 3.706, 8.379], [8.865, 1.651, 5.744], [7.66, 2.62, 6.263], [10.136, 1.412, 6.714], [7.464, 1.709, 12.381], [3.821, 0.189, 10.39], [8.237, 4.099, 6.011], [4.528, 6.225, 8.385], [0.129, 9.602, 12.039], [8.641, 9.618, 7.871], [7.549, 8.554, 5.02], [3.439, 0.41, 11.997], [2.083, 2.567, 14.176], [0.167, 6.698, 8.405], [8.772, 8.165, 7.169], [3.753, 8.69, 8.846], [2.917, 9.974, 9.224], [9.89, 0.076, 7.593], [2.1, 3.675, 11.962], [4.84, 1.282, 12.387], [0.75, 8.021, 7.609], [8.236, 7.694, 12.875], [0.828, 0.149, 11.031], [2.434, 0.303, 7.905], [7.211, 8.906, 10.346], [7.979, 7.935, 11.331], [1.951, 4.543, 10.605], [3.262, 4.274, 9.711], [5.025, 7.752, 8.43], [9.002, 6.321, 5.201], [6.135, 1.908, 10.115], [10.246, 2.674, 7.743], [8.65, 2.936, 11.929], [6.013, 2.256, 8.576], [0.127, 1.171, 9.997], [3.163, 4.462, 6.982], [10.206, 2.645, 9.435], [8.535, 5.988, 18.455], [6.46, 10.032, 11.23], [3.552, 1.296, 5.661], [1.809, 5.321, 6.68], [1.948, 1.071, 11.795], [9.44, 5.14, 6.229], [1.423, 5.681, 8.233], [2.34, 0.419, 6.295], [1.036, 3.335, 13.141], [8.935, 7.883, 5.561], [7.305, 10.165, 7.147], [1.598, 9.519, 10.077], [8.818, 2.872, 10.306], [4.047, 4.688, 8.374], [1.264, 8.144, 6.06], [5.156, 1.198, 7.679], [0.493, 4.634, 5.959], [6.183, 8.013, 9.508], [6.198, 1.091, 11.47], [7.937, 4.289, 12.39], [9.471, 5.82, 7.707], [0.996, 1.225, 5.89], [10.416, 8.448, 5.156], [8.196, 8.981, 13.86], [2.024, 6.709, 5.813], [6.22, 2.295, 5.551], [6.49, 9.203, 6.098], [7.465, 2.416, 7.867], [5.609, 8.139, 6.954], [10.244, 7.168, 9.862], [2.268, 9.375, 5.773], [0.652, 3.854, 9.895], [5.518, 10.246, 5.364], [4.818, 4.892, 23.774], [3.109, 10.278, 18.197], [7.303, 10.141, 22.007], [8.778, 3.142, 23.393], [9.986, 6.684, 19.663], [5.934, 8.425, 20.203], [5.759, 6.923, 18.138], [2.053, 3.138, 22.008], [4.82, 8.39, 23.771], [7.3, 3.143, 22.011], [10.025, 3.15, 21.806], [4.821, 1.391, 23.771], [10.583, 4.992, 16.649], [6.188, 4.892, 22.301], [4.778, 10.144, 21.814], [5.043, 7.382, 15.258], [2.503, 8.696, 16.123], [2.053, 6.638, 22.01], [2.378, 1.386, 23.821], [10.073, 1.394, 23.76], [0.607, 1.158, 20.104], [0.939, 4.889, 22.293], [3.457, 4.722, 19.389], [7.632, 8.393, 23.822], [2.378, 4.886, 23.823], [0.731, 5.066, 19.933], [3.478, 8.324, 19.689], [6.15, 1.413, 20.097], [1.896, 1.319, 18.636], [0.942, 8.388, 22.29], [4.774, 6.644, 21.815], [5.86, 4.924, 20.193], [8.686, 8.302, 19.804], [5.521, 2.729, 17.927], [7.04, 1.481, 18.144], [4.976, 4.325, 13.764], [7.113, 8.479, 18.563], [0.943, 1.388, 22.29], [7.633, 1.391, 23.821], [4.824, 1.987, 15.3], [7.687, 0.717, 16.098], [9.955, 9.981, 19.745], [4.798, 3.205, 19.702], [2.378, 8.39, 23.821], [3.472, 1.579, 19.856], [7.302, 6.641, 22.011], [2.055, 10.139, 22.005], [1.703, 4.993, 18.17], [8.64, 5.692, 15.109], [3.204, 6.564, 17.823], [10.071, 4.894, 23.767], [8.532, 4.686, 17.009], [10.073, 8.39, 23.762], [8.779, 6.64, 23.394], [4.773, 3.147, 21.816], [10.026, 6.642, 21.806], [7.631, 4.891, 23.824], [3.524, 3.137, 23.4], [8.779, 10.14, 23.391], [6.19, 1.391, 22.3], [10.029, 10.142, 21.806], [3.525, 10.138, 23.397], [0.516, 10.029, 17.925], [4.826, 6.017, 16.593], [1.783, 3.03, 17.792], [4.535, 6.521, 19.731], [3.525, 6.638, 23.4], [6.191, 8.392, 22.299], [4.538, 10.164, 19.676], [3.412, 4.558, 16.1], [0.746, 8.456, 20.126], [2.146, 8.426, 18.08], [5.783, 10.009, 14.421], [0.666, 4.706, 13.856], [1.836, 6.081, 11.053], [9.602, 6.853, 12.897], [9.53, 9.904, 16.324], [10.32, 8.208, 15.646], [6.551, 8.475, 14.92], [6.509, 5.049, 16.24], [8.366, 2.92, 17.863], [0.303, 0.211, 15.134], [6.9, 6.957, 13.495], [3.744, 3.349, 14.739], [8.471, 10.364, 18.4], [5.89, 10.076, 18.182], [0.719, 6.95, 18.107], [10.542, 6.25, 14.927], [10.109, 2.63, 12.634], [7.586, 8.491, 16.501], [1.636, 9.264, 14.515], [1.408, 7.474, 13.608], [6.66, 1.426, 14.625], [7.608, 3.114, 14.816], [7.018, 4.868, 14.094], [3.149, 9.799, 13.109], [0.631, 7.543, 11.647]]}, "run_times": ["melt and quench of 2 cells with the learned potential PET-MAD, 64 runs (169 atoms): 2,537 to 5,374 s each on 4 vCPUs (AMD EPYC, Intel Xeon).", "r²SCAN relaxation, 128 runs (169 atoms): 93 to 1,081 s each on 16 vCPUs (AMD EPYC, Intel Xeon).", "HSE06 single point, 4 runs (169 atoms): 486 to 819 s each on 16 vCPUs (AMD EPYC, Intel Xeon)."]}